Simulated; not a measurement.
{"series": "The ions of V(O)X, in the gas", "what_changes": "the ligand X", "about": "These values are gathered from the members' own records, and the series may have further members that aren't given here. A pair of members is compared in the methods that have both. The methods disagree on it if two put it in opposite orders, each by more than any stated margin, and it's otherwise too close to tell if one is within that margin. Signs are counted likewise. A percentage is null where the mean size is within the margin. Agreement between methods doesn't show that they're right.", "quantities": [{"quantity": "the vertical ionisation energy, in eV", "methods_and_checks": ["Single points in PySCF, in a triple-zeta basis with diffuse functions (quadruple zeta for CCSD(T)), on ωB97X-D3(BJ) structures, with a shared spin–orbit shift and, unless the value is vertical, zero-point energy. A member may never have been made. The check that follows covers only the members that are marked as within it. On 24 measured vertical ionisation energies of transition metals' compounds (d⁰ and d¹⁰ halides and oxides, metallocenes and two carbonyls), ωB97M-V is off by a mean of 0.22 eV (2.3%), which passes the limit of 5% that was set beforehand, as do its trends."], "members": [{"member": "V(O)H (X = H)", "note": "In the reference determinant of B2GP-PLYP-D3(BJ), V(O)H⁺ at the neutral's structure is a mixture of spins (⟨S²⟩ is 1.24, against 0.75 for a pure doublet), which makes B2GP-PLYP-D3(BJ) less sure.", "ωB97M-V": 8.63, "PBE0-D3(BJ)": 8.65, "r²SCAN-D4": 8.45, "B2GP-PLYP-D3(BJ)": 8.99, "CCSD(T)": 8.39}, {"member": "V(O)Me (X = Me)", "note": "In the reference determinant of CCSD(T), V(O)Me⁺ at the neutral's structure is a mixture of spins (⟨S²⟩ is 0.90, against 0.75 for a pure doublet), which makes CCSD(T) and B2GP-PLYP-D3(BJ) less sure.", "ωB97M-V": 8.16, "PBE0-D3(BJ)": 8.16, "r²SCAN-D4": 7.99, "B2GP-PLYP-D3(BJ)": 8.32, "CCSD(T)": 7.96}, {"member": "VOF (X = F)", "note": "In the reference determinant of CCSD(T), VOF⁺ at the neutral's structure is a mixture of spins (⟨S²⟩ is 0.92, against 0.75 for a pure doublet), which makes CCSD(T) and B2GP-PLYP-D3(BJ) less sure.", "ωB97M-V": 9.53, "PBE0-D3(BJ)": 9.51, "r²SCAN-D4": 9.11, "B2GP-PLYP-D3(BJ)": 9.64, "CCSD(T)": 9.23}, {"member": "VOCl (X = Cl)", "note": "In the reference determinant of B2GP-PLYP-D3(BJ), VOCl⁺ at the neutral's structure is a mixture of spins (⟨S²⟩ is 1.19, against 0.75 for a pure doublet), which makes B2GP-PLYP-D3(BJ) less sure. In B2GP-PLYP-D3(BJ), VOCl⁺ at the neutral's structure slid away from the electronic state that it started in.", "ωB97M-V": 9.5, "PBE0-D3(BJ)": 9.43, "r²SCAN-D4": 9.01, "B2GP-PLYP-D3(BJ)": 9.77, "CCSD(T)": 9.2}, {"member": "VOBr (X = Br)", "note": "In the reference determinant of B2GP-PLYP-D3(BJ), VOBr⁺ at the neutral's structure is a mixture of spins (⟨S²⟩ is 1.11, against 0.75 for a pure doublet), which makes B2GP-PLYP-D3(BJ) less sure.", "ωB97M-V": 9.41, "PBE0-D3(BJ)": 9.29, "r²SCAN-D4": 8.86, "B2GP-PLYP-D3(BJ)": 9.37, "CCSD(T)": 9.08}, {"member": "VO(NH2) (X = NH2, amido)", "note": "In ωB97M-V, VO(NH2)⁺ at the neutral's structure is a mixture of spins (⟨S²⟩ is 0.92, against 0.75 for a pure doublet), and no energy is corrected for that.", "ωB97M-V": 8.06, "PBE0-D3(BJ)": 7.97, "r²SCAN-D4": 7.69, "B2GP-PLYP-D3(BJ)": 8.36, "CCSD(T)": 7.84}, {"member": "VO(OH) (X = OH, hydroxo)", "note": "In the reference determinant of B2GP-PLYP-D3(BJ), VO(OH)⁺ at the neutral's structure is a mixture of spins (⟨S²⟩ is 1.22, against 0.75 for a pure doublet), which makes B2GP-PLYP-D3(BJ) less sure. In B2GP-PLYP-D3(BJ), VO(OH)⁺ at the neutral's structure slid away from the electronic state that it started in.", "ωB97M-V": 8.83, "PBE0-D3(BJ)": 8.77, "r²SCAN-D4": 8.38, "B2GP-PLYP-D3(BJ)": 9.23, "CCSD(T)": 8.49}, {"member": "VO(OMe) (X = OMe, methoxo)", "note": "ωB97M-V is 0.36 eV from CCSD(T) for this value, so the main value is unsure. In the reference determinant of B2GP-PLYP-D3(BJ), VO(OMe)⁺ at the neutral's structure is a mixture of spins (⟨S²⟩ is 1.01, against 0.75 for a pure doublet), which makes B2GP-PLYP-D3(BJ) less sure.", "ωB97M-V": 8.57, "PBE0-D3(BJ)": 8.46, "r²SCAN-D4": 8.02, "B2GP-PLYP-D3(BJ)": 8.29, "CCSD(T)": 8.21}, {"member": "VO(OiPr) (X = OiPr, isopropoxo)", "note": "ωB97M-V is 0.37 eV from CCSD(T) for this value, so the main value is unsure. In the reference determinant of B2GP-PLYP-D3(BJ), VO(OiPr)⁺ at the neutral's structure is a mixture of spins (⟨S²⟩ is 0.95, against 0.75 for a pure doublet), which makes B2GP-PLYP-D3(BJ) less sure.", "ωB97M-V": 8.37, "PBE0-D3(BJ)": 8.24, "r²SCAN-D4": 7.82, "B2GP-PLYP-D3(BJ)": 7.96, "CCSD(T)": 8.0}], "agreement": {"margin": 0.05, "all methods": {"on_each_member's_sign": {"agree": 9, "disagree": 0}, "on_each_pair's_order": {"agree": 29, "disagree": 5, "too_close_to_tell": 2}}, "PBE0-D3(BJ) against ωB97M-V": {"on_each_member's_sign": {"agree": 9, "disagree": 0}, "on_each_pair's_order": {"agree": 35, "disagree": 0, "too_close_to_tell": 1}, "mean_difference": -0.0644, "mean_absolute_difference_as_percent_of_the_mean_size": 0.8, "mean_absolute_difference_in_changes_between_members_as_percent_of_their_mean_size": 9.6}, "r²SCAN-D4 against ωB97M-V": {"on_each_member's_sign": {"agree": 9, "disagree": 0}, "on_each_pair's_order": {"agree": 32, "disagree": 2, "too_close_to_tell": 2}, "mean_difference": -0.414, "mean_absolute_difference_as_percent_of_the_mean_size": 4.7, "mean_absolute_difference_in_changes_between_members_as_percent_of_their_mean_size": 25.0}, "B2GP-PLYP-D3(BJ) against ωB97M-V": {"on_each_member's_sign": {"agree": 9, "disagree": 0}, "on_each_pair's_order": {"agree": 30, "disagree": 3, "too_close_to_tell": 3}, "mean_difference": 0.0967, "mean_absolute_difference_as_percent_of_the_mean_size": 2.9, "mean_absolute_difference_in_changes_between_members_as_percent_of_their_mean_size": 49.0}, "CCSD(T) against ωB97M-V": {"on_each_member's_sign": {"agree": 9, "disagree": 0}, "on_each_pair's_order": {"agree": 34, "disagree": 0, "too_close_to_tell": 2}, "mean_difference": -0.296, "mean_absolute_difference_as_percent_of_the_mean_size": 3.4, "mean_absolute_difference_in_changes_between_members_as_percent_of_their_mean_size": 10.9}}}, {"quantity": "the adiabatic ionisation energy, in eV", "methods_and_checks": ["Single points in PySCF, in a triple-zeta basis with diffuse functions (quadruple zeta for CCSD(T)), on ωB97X-D3(BJ) structures, with a shared spin–orbit shift and, unless the value is vertical, zero-point energy. A member may never have been made. Each ion has the lowest form that any start reached. Other isomers weren't searched for, and may lie lower. The check that follows covers only the members that are marked as within it. On 23 measured adiabatic ionisation energies of transition metals' compounds (small oxides, carbonyls, Cp compounds and three monofluorides), ωB97M-V is off by a mean of 0.22 eV (2.9%), which passes the limit of 5% that was set beforehand, as do its trends."], "members": [{"member": "V(O)H (X = H)", "ωB97M-V": 8.24, "PBE0-D3(BJ)": 8.26, "r²SCAN-D4": 8.09, "B2GP-PLYP-D3(BJ)": 7.91, "CCSD(T)": 8.03}, {"member": "V(O)Me (X = Me)", "ωB97M-V": 7.8, "PBE0-D3(BJ)": 7.79, "r²SCAN-D4": 7.65, "B2GP-PLYP-D3(BJ)": 7.49, "CCSD(T)": 7.63}, {"member": "VOF (X = F)", "ωB97M-V": 8.87, "PBE0-D3(BJ)": 8.85, "r²SCAN-D4": 8.49, "B2GP-PLYP-D3(BJ)": 8.57, "CCSD(T)": 8.64}, {"member": "VOCl (X = Cl)", "note": "In r²SCAN-D4, VOCl⁺ slid away from the electronic state that it started in.", "ωB97M-V": 8.91, "PBE0-D3(BJ)": 8.84, "r²SCAN-D4": 8.43, "B2GP-PLYP-D3(BJ)": 8.55, "CCSD(T)": 8.66}, {"member": "VOBr (X = Br)", "ωB97M-V": 8.84, "PBE0-D3(BJ)": 8.73, "r²SCAN-D4": 8.31, "B2GP-PLYP-D3(BJ)": 8.4, "CCSD(T)": 8.6}, {"member": "VO(NH2) (X = NH2, amido)", "note": "In the reference determinant of B2GP-PLYP-D3(BJ), VO(NH2)⁺ is a mixture of spins (⟨S²⟩ is 1.00, against 0.75 for a pure doublet), which makes B2GP-PLYP-D3(BJ) less sure.", "ωB97M-V": 7.52, "PBE0-D3(BJ)": 7.44, "r²SCAN-D4": 7.17, "B2GP-PLYP-D3(BJ)": 7.24, "CCSD(T)": 7.22}, {"member": "VO(OH) (X = OH, hydroxo)", "note": "In r²SCAN-D4, VO(OH)⁺ slid away from the electronic state that it started in.", "ωB97M-V": 8.17, "PBE0-D3(BJ)": 8.12, "r²SCAN-D4": 7.74, "B2GP-PLYP-D3(BJ)": 7.81, "CCSD(T)": 7.93}, {"member": "VO(OMe) (X = OMe, methoxo)", "note": "ωB97M-V is 0.36 eV from CCSD(T) for this value, so the main value is unsure.", "ωB97M-V": 7.81, "PBE0-D3(BJ)": 7.73, "r²SCAN-D4": 7.29, "B2GP-PLYP-D3(BJ)": 7.35, "CCSD(T)": 7.46}, {"member": "VO(OiPr) (X = OiPr, isopropoxo)", "note": "ωB97M-V is 0.35 eV from CCSD(T) for this value, so the main value is unsure.", "ωB97M-V": 7.63, "PBE0-D3(BJ)": 7.52, "r²SCAN-D4": 7.11, "B2GP-PLYP-D3(BJ)": 7.14, "CCSD(T)": 7.27}], "agreement": {"margin": 0.05, "all methods": {"on_each_member's_sign": {"agree": 9, "disagree": 0}, "on_each_pair's_order": {"agree": 32, "disagree": 1, "too_close_to_tell": 3}}, "PBE0-D3(BJ) against ωB97M-V": {"on_each_member's_sign": {"agree": 9, "disagree": 0}, "on_each_pair's_order": {"agree": 33, "disagree": 0, "too_close_to_tell": 3}, "mean_difference": -0.0567, "mean_absolute_difference_as_percent_of_the_mean_size": 0.7, "mean_absolute_difference_in_changes_between_members_as_percent_of_their_mean_size": 8.2}, "r²SCAN-D4 against ωB97M-V": {"on_each_member's_sign": {"agree": 9, "disagree": 0}, "on_each_pair's_order": {"agree": 32, "disagree": 1, "too_close_to_tell": 3}, "mean_difference": -0.39, "mean_absolute_difference_as_percent_of_the_mean_size": 4.8, "mean_absolute_difference_in_changes_between_members_as_percent_of_their_mean_size": 26.0}, "B2GP-PLYP-D3(BJ) against ωB97M-V": {"on_each_member's_sign": {"agree": 9, "disagree": 0}, "on_each_pair's_order": {"agree": 32, "disagree": 1, "too_close_to_tell": 3}, "mean_difference": -0.37, "mean_absolute_difference_as_percent_of_the_mean_size": 4.5, "mean_absolute_difference_in_changes_between_members_as_percent_of_their_mean_size": 13.7}, "CCSD(T) against ωB97M-V": {"on_each_member's_sign": {"agree": 9, "disagree": 0}, "on_each_pair's_order": {"agree": 32, "disagree": 0, "too_close_to_tell": 4}, "mean_difference": -0.261, "mean_absolute_difference_as_percent_of_the_mean_size": 3.2, "mean_absolute_difference_in_changes_between_members_as_percent_of_their_mean_size": 11.3}}}, {"quantity": "the adiabatic electron affinity, in eV", "methods_and_checks": ["Single points in PySCF, in a triple-zeta basis with diffuse functions (quadruple zeta for CCSD(T)), on ωB97X-D3(BJ) structures, with a shared spin–orbit shift and, unless the value is vertical, zero-point energy. A member may never have been made. Each ion has the lowest form that any start reached. Other isomers weren't searched for, and may lie lower. The check that follows covers only the members that are marked as within it. On 36 measured adiabatic electron affinities of transition metals' compounds (mostly oxides and carbonyls, with only two halides), ωB97M-V is off by a mean of 0.20 eV (9.8%), which passes the limit of 12% that was set beforehand, as do its trends."], "members": [{"member": "V(O)H (X = H)", "ωB97M-V": 1.21, "PBE0-D3(BJ)": 1.31, "r²SCAN-D4": 1.35, "B2GP-PLYP-D3(BJ)": 1.15, "CCSD(T)": 1.24}, {"member": "V(O)Me (X = Me)", "ωB97M-V": 1.17, "PBE0-D3(BJ)": 1.25, "r²SCAN-D4": 1.23, "B2GP-PLYP-D3(BJ)": 1.13, "CCSD(T)": 1.22}, {"member": "VOF (X = F)", "ωB97M-V": 1.51, "PBE0-D3(BJ)": 1.65, "r²SCAN-D4": 1.78, "B2GP-PLYP-D3(BJ)": 1.49, "CCSD(T)": 1.61}, {"member": "VOCl (X = Cl)", "ωB97M-V": 1.7, "PBE0-D3(BJ)": 1.82, "r²SCAN-D4": 1.96, "B2GP-PLYP-D3(BJ)": 1.65, "CCSD(T)": 1.75}, {"member": "VOBr (X = Br)", "ωB97M-V": 1.74, "PBE0-D3(BJ)": 1.87, "r²SCAN-D4": 2.01, "B2GP-PLYP-D3(BJ)": 1.69, "CCSD(T)": 1.8}, {"member": "VO(NH2) (X = NH2, amido)", "ωB97M-V": 1.18, "PBE0-D3(BJ)": 1.3, "r²SCAN-D4": 1.36, "B2GP-PLYP-D3(BJ)": 1.18, "CCSD(T)": 1.31}, {"member": "VO(OH) (X = OH, hydroxo)", "ωB97M-V": 1.21, "PBE0-D3(BJ)": 1.35, "r²SCAN-D4": 1.5, "B2GP-PLYP-D3(BJ)": 1.19, "CCSD(T)": 1.33}, {"member": "VO(OMe) (X = OMe, methoxo)", "ωB97M-V": 1.22, "PBE0-D3(BJ)": 1.36, "r²SCAN-D4": 1.51, "B2GP-PLYP-D3(BJ)": 1.19, "CCSD(T)": 1.33}, {"member": "VO(OiPr) (X = OiPr, isopropoxo)", "ωB97M-V": 1.26, "PBE0-D3(BJ)": 1.38, "r²SCAN-D4": 1.52, "B2GP-PLYP-D3(BJ)": 1.22, "CCSD(T)": 1.37}], "agreement": {"margin": 0.05, "all methods": {"on_each_member's_sign": {"agree": 9, "disagree": 0}, "on_each_pair's_order": {"agree": 21, "disagree": 0, "too_close_to_tell": 15}}, "PBE0-D3(BJ) against ωB97M-V": {"on_each_member's_sign": {"agree": 9, "disagree": 0}, "on_each_pair's_order": {"agree": 22, "disagree": 0, "too_close_to_tell": 14}, "mean_difference": 0.121, "mean_absolute_difference_as_percent_of_the_mean_size": 8.9, "mean_absolute_difference_in_changes_between_members_as_percent_of_their_mean_size": 9.1}, "r²SCAN-D4 against ωB97M-V": {"on_each_member's_sign": {"agree": 9, "disagree": 0}, "on_each_pair's_order": {"agree": 22, "disagree": 0, "too_close_to_tell": 14}, "mean_difference": 0.224, "mean_absolute_difference_as_percent_of_the_mean_size": 16.6, "mean_absolute_difference_in_changes_between_members_as_percent_of_their_mean_size": 34.7}, "B2GP-PLYP-D3(BJ) against ωB97M-V": {"on_each_member's_sign": {"agree": 9, "disagree": 0}, "on_each_pair's_order": {"agree": 21, "disagree": 0, "too_close_to_tell": 15}, "mean_difference": -0.0344, "mean_absolute_difference_as_percent_of_the_mean_size": 2.5, "mean_absolute_difference_in_changes_between_members_as_percent_of_their_mean_size": 8.9}, "CCSD(T) against ωB97M-V": {"on_each_member's_sign": {"agree": 9, "disagree": 0}, "on_each_pair's_order": {"agree": 22, "disagree": 0, "too_close_to_tell": 14}, "mean_difference": 0.0844, "mean_absolute_difference_as_percent_of_the_mean_size": 6.2, "mean_absolute_difference_in_changes_between_members_as_percent_of_their_mean_size": 17.4}}}, {"quantity": "the peak of the total cross section for ionisation by electrons, in Å²", "methods_and_checks": ["The binary-encounter-Bethe (BEB) model, on PySCF's Hartree–Fock orbitals with its threshold moved to DFT's ionisation energy, or on G₀W₀'s levels from ωB97X-D3(BJ). Both have core potentials beyond Ne. On 1 measured peak cross section of a transition metal's compound, BEB on Hartree–Fock's levels is off by 0.30 Å² (2.0%), but that is too few to judge."], "members": [{"member": "V(O)H (X = H)", "BEB on Hartree–Fock's levels": 5.65, "BEB on G₀W₀'s levels": 6.41}, {"member": "V(O)Me (X = Me)", "BEB on Hartree–Fock's levels": 8.35, "BEB on G₀W₀'s levels": 9.52}, {"member": "VOF (X = F)", "BEB on Hartree–Fock's levels": 6.04, "BEB on G₀W₀'s levels": 6.86}, {"member": "VOCl (X = Cl)", "BEB on Hartree–Fock's levels": 8.04, "BEB on G₀W₀'s levels": 8.95}, {"member": "VOBr (X = Br)", "BEB on Hartree–Fock's levels": 8.92, "BEB on G₀W₀'s levels": 9.67}, {"member": "VO(NH2) (X = NH2, amido)", "BEB on Hartree–Fock's levels": 7.77, "BEB on G₀W₀'s levels": 9.06}, {"member": "VO(OH) (X = OH, hydroxo)", "BEB on Hartree–Fock's levels": 7.15, "BEB on G₀W₀'s levels": 8.07}, {"member": "VO(OMe) (X = OMe, methoxo)", "BEB on Hartree–Fock's levels": 9.61, "BEB on G₀W₀'s levels": 10.9}, {"member": "VO(OiPr) (X = OiPr, isopropoxo)", "BEB on Hartree–Fock's levels": 14.5, "BEB on G₀W₀'s levels": 16.5}], "agreement": {"BEB on G₀W₀'s levels against BEB on Hartree–Fock's levels": {"on_each_member's_sign": {"agree": 9, "disagree": 0}, "on_each_pair's_order": {"agree": 35, "disagree": 1}, "mean_difference": 1.1, "mean_absolute_difference_as_percent_of_the_mean_size": 13.0, "mean_absolute_difference_in_changes_between_members_as_percent_of_their_mean_size": 15.5}}}, {"quantity": "the mean static electronic polarisability, in Å³", "methods_and_checks": ["ωB97M-V without its VV10 term, in PySCF, with all electrons in x2c-TZVPPall and diffuse functions. The polarisability is the electronic part alone, from the dipole in small static fields. The check that follows covers only the members that are marked as within it. On 16 measured polarisabilities (of hydrides, halides, three metallocenes and OsO4), ωB97M-V is off by a mean of 0.31 Å³ (3.6%), which passes the limit of 6% that was set beforehand, as do its trends."], "members": [{"member": "V(O)H (X = H)", "ωB97M-V": 6.14}, {"member": "V(O)Me (X = Me)", "ωB97M-V": 8.34}, {"member": "VOF (X = F)", "ωB97M-V": 4.55}, {"member": "VOCl (X = Cl)", "ωB97M-V": 6.85}, {"member": "VOBr (X = Br)", "ωB97M-V": 8.1}, {"member": "VO(NH2) (X = NH2, amido)", "ωB97M-V": 7.51}, {"member": "VO(OH) (X = OH, hydroxo)", "ωB97M-V": 5.61}, {"member": "VO(OMe) (X = OMe, methoxo)", "ωB97M-V": 7.77}, {"member": "VO(OiPr) (X = OiPr, isopropoxo)", "ωB97M-V": 11.6}]}]}